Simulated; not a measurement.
{"formula": "TaCo2B2", "space_group": "Cmc2_1", "property": "plasma frequency and Fermi velocity", "method": {"name": "r²SCAN", "program": "The DFT code and BoltzTraP2 26.3.1", "known_error": "In our tests on 28 metals, its plasma frequencies missed the measured ones by 13% in the median and were mostly too high, most of all in the magnets Fe and FeSn, at 1.7 and 2.6 times the measured."}, "notes": ["BoltzTraP2 interpolated the bands from 4612 irreducible k-points. The sums over the Fermi surface are at 300 K, without spin–orbit coupling, averaged over magnetic domains. The plasma frequency is Drude's, unscreened. All electrons are taken to have one mean free path λ, which isn't calculated. Correlations that make electrons heavier are left out.", "These are the figures of the magnetic order that is given, and can change much with that order.", "The remaining notes are on the crystal's structure and ground state.", "r²SCAN puts the magnetic metals Cr, Fe and Co too low in energy beside many of their compounds, so one that has been made can seem unstable, most of all where that element is among its competing phases."], "caution": "The crystal's structure or ground state is in some doubt; see the notes after the results.", "values": {"plasma_frequency_eV": 2.61, "rms_fermi_velocity_1e5_m_per_s": 1.9, "resistivity_times_mean_free_path_1e-16_ohm_m2": 14.8, "lowest_plasma_frequency_eV": 2.42, "highest_plasma_frequency_eV": 2.71, "resistivity_times_mean_free_path_along_best_axis_1e-16_ohm_m2": 13.8, "resistivity_times_mean_free_path_along_worst_axis_1e-16_ohm_m2": 16.1}, "structure": {"cell": {"a": 3.192, "b": 9.493, "c": 6.292}, "sites": [["Ta", "4a", 0, 0.0855, 0], ["Co", "4a", 0, 0.1926, 0.3866], ["Co", "4a", 0, 0.3847, 0.1468], ["B", "4a", 0, 0.2548, 0.6958], ["B", "4a", 0, 0.4326, 0.8133]], "relaxed_in": "r²SCAN", "starting_structure": "a calculated one from the Alexandria database"}, "ground_state": {"method": "r²SCAN", "program": "dft", "energy_above_hull_meV_per_atom": 44, "magnetic_order": "antiferromagnetic", "kind_of_order_is_decided_in_this_method": false}, "notes_on_the_results": {"notes": ["The plasma frequency is 2.71 eV along c, 2.67 along a and 2.42 along b, with a root mean square of 2.61. On their own k-mesh, these sums have 0.69 states per eV and atom at the Fermi level.", "The resistivity times λ is 13.8 × 10⁻¹⁶ Ω m² along c, 14.5 along a and 16.1 along b, with a harmonic mean of 14.8.", "The remaining notes are on the crystal's structure and ground state.", "Another structure of this formula, one from OQMD in space group I4/mmm, lies 40 meV per atom below the crystal.", "The magnetic order is undecided, since the lowest states are too close to rank with confidence. DFT often gives a metal weak moments that the real one lacks, so this one's may not be real."]}, "run_times": {"this_property": ["r²SCAN single point with band energies, 21 runs (20 atoms, 480 k-points, spin-polarised): from 2.0 min (bands at 196 k-points) to 5.1 min (bands at 420 k-points) on 16 vCPUs (Intel Xeon), summing to 71 min.", "BoltzTraP2, band interpolation and Boltzmann transport, 3 runs (20 atoms, 18 bands): from 7 s (196 irreducible k-points) to 12 s (1,502 irreducible k-points) on 4 vCPUs (Intel Xeon), summing to 26 s.", "BoltzTraP2, band interpolation and Boltzmann transport (20 atoms, 18 bands, 4,612 irreducible k-points): 39 s on 32 vCPUs (AMD EPYC).", "Together these used 19 vCPU-hours."]}}